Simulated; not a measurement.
{"formula": "BiCu6S6", "space_group": "Cm", "property": "Bader charges", "method": {"name": "r²SCAN, with Bader's analysis of the density", "program": "our DFT code", "known_error": "In our tests on over 100 crystals, our DFT code's and VASP's mean charges of an element differed by 0.01 e in the median, and by about 0.3 e at most, in perchlorates, where our DFT code's match a calculation with all the electrons."}, "notes": ["Sites are numbered by element in the order of the structure's list, and are given only where an element's atoms differ by 0.05 e or more.", "A Bader charge is not an oxidation state: in a salt it's usually smaller, and in an alloy it also counts how the atoms share the space.", "Our own script averages the atoms' charges, and gives any maximum of the density on a bond between two like atoms of a non-metal or metalloid to those atoms.", "Electrons between the atoms, as in an electride, count as an atom's unless the density has a maximum there.", "The values leave out spin–orbit coupling."], "structure": {"cell": {"a": 6.838, "b": 3.739, "c": 18.778, "beta": 91.19}, "sites": [["Bi", "2a", 0, 0, 0], ["Cu", "2a", 0.1221, 0, 0.3505], ["Cu", "2a", 0.3429, 0, 0.4587], ["Cu", "2a", 0.3491, 0, 0.2113], ["Cu", "2a", 0.4572, 0, 0.6847], ["Cu", "2a", 0.6337, 0, 0.5524], ["Cu", "2a", 0.6737, 0, 0.792], ["S", "2a", 0.0247, 0, 0.2409], ["S", "2a", 0.305, 0, 0.5803], ["S", "2a", 0.3318, 0, 0.0885], ["S", "2a", 0.653, 0, 0.4177], ["S", "2a", 0.6678, 0, 0.9109], ["S", "2a", 0.9851, 0, 0.7513]], "relaxed_in": "r²SCAN", "starting_structure": "a calculated one from the Alexandria database"}, "values": {"mean_charges_e": {"Bi": 1.35, "Cu": 0.58, "S": -0.8}, "charges_of_unlike_sites_e": {"Cu1": 0.55, "Cu2": 0.55, "Cu3": 0.65, "Cu4": 0.56, "Cu5": 0.56, "Cu6": 0.61, "S1": -0.72, "S2": -0.79, "S3": -0.84, "S4": -0.84, "S5": -0.85, "S6": -0.79}, "mean_basin_volumes_Å3": {"Bi": 20.6, "Cu": 13.3, "S": 23.3}}, "ground_state": {"method": "r²SCAN", "program": "our DFT code", "energy_above_hull_meV_per_atom": 56, "magnetic_order": "none"}, "run_times": {"this_property": ["Our DFT code, r²SCAN single point with Bader charges (13 atoms, 392 k-points): 28 s on 16 vCPUs (AMD EPYC)."]}}